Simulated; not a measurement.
{"reaction": "[Hf(OH)₄(H₂O)₂] + C₆H₁₅NO₃ ⇌ [Hf(C₆H₁₂NO₃)(OH)(H₂O)₂] + 3 H₂O", "what": "Exchange of hydroxide, oxide or water for C₆H₁₅NO₃, to give Hf(IV) with 1 × triethanolamine, at a net charge of 0", "ligand": {"name": "triethanolamine", "as_a_neutral_molecule": "C₆H₁₅NO₃", "SMILES_without_its_movable_protons,_and_with_its_donors_numbered": "[N:1](CC[O-:2])(CC[O-:3])CC[O-:4]"}, "about": "An equilibrium in water at 25 °C and infinite dilution, of the sort that decides what wet etches, cleans and polishes dissolve and keep in solution. A complex here has one central atom, and is given in its lowest form found, with whatever number of bound waters that has. Ions and ligands are crossed to fill series, so many of these species would really precipitate, polymerise or react further, or form too slowly to be seen, and none of that is considered.", "series": ["Exchange of hydroxide, oxide or water for C₆H₁₅NO₃, to give M(IV) with 1 × triethanolamine, at a net charge of 0", "Exchange of hydroxide, oxide or water for L, with a charge of 0, to give Hf(IV) with 1 × L, at a net charge of 0", "Exchange of hydroxide, oxide or water for C₆H₁₅NO₃, to give Hf(IV) with n × triethanolamine, at a net charge of 0", "Exchange of hydroxide, oxide or water for C₆H₁₅NO₃, to give Hf(IV) with 1 × triethanolamine, at a net charge of q"], "method": {"solvent": "There are two models of the water, both inside a continuum. The fuller one gives each solute 12 explicit outer waters, beyond any that are bound to its centre. The other has no outer waters. The continuum has no hydrogen bonds, and hydrates small or highly charged ions too weakly, so without outer waters a reaction that neutralises charge is often too favourable by many powers of ten.", "structures": "The learned potential OrbMol-v2, with a cheap continuum and corrections from DFT, searched the number of bound waters, the donors, the protons' places, the shape and the conformation. The lowest forms were then relaxed in B3LYP-D4 by PySCF, in C-PCM water with SMD's radii, with def2-SVP on H to F, def2-TZVP on heavier atoms (less the main groups' f functions), and diffuse functions on N, chalcogens and halogens. They were ranked by their free energy in ωB97M-V, the main method, less 8 kJ/mol for each bound water, which is our estimate of its gain from outer waters. The lowest was given outer waters, as were any close second and any likely form with one or two more bound waters, which may last only among outer ones. The lowest of those was then taken, by that method and the potential's vibrations, or by DFT's own where those were in doubt. It's used in every method. The model with no outer waters uses the form from which that cluster was begun, which needn't be its own lowest. Except under its clusters, a species is described below as it is with no outer waters.", "outer_waters": "The learned potential searched about 250 arrangements of the outer waters on that form, and B3LYP-D4 relaxed the whole of the likeliest cluster in which the solute keeps its protons and ligands. Its vibrations are from one-sided differences of DFT's forces, less the potential's estimate of their anharmonic error. A solute X has the chemical potential of X(H₂O)₁₂, less that of (H₂O)₁₂ at a twelfth of the liquid's concentration. One minimum so stands for the liquid's many arrangements. Bound waters may come off as it relaxes, which leaves more than 12 outer ones, and those further ones are subtracted at water's own chemical potential. The solute's conformation isn't searched again among the waters, so it may keep an inner hydrogen bond that they would really open. A free ligand, or an ion with only water's ligands, usually has the mean of two or three independent searches. Any CCSD(T) value with outer waters is ωB97M-V's, plus what CCSD(T) changes in the reaction without them, in which each proton is for this counted as H₃O⁺ less H₂O. There is none if a species has another form among the waters.", "free_energies": "All methods share the terms for nuclear motion: a rigid rotor with B3LYP-D4's unscaled harmonic vibrations, from differences of its forces, with Grimme's free-rotor entropy for modes under about 100 cm⁻¹. Small imaginary wavenumbers, which waters' nearly free turns often give, count as real. The terms include the spin's multiplicity and the symmetry number, which for a complex and its clusters is that of its donors on the nearest ideal polyhedron, halved if it's chiral and its ligand isn't. A linear complex has the whole molecule's, if that is larger. Other forms, conformers and orbital degeneracy aren't counted. Solutes are at 1 mol/L, and water is the pure liquid.", "stand_ins": "So it searched again, with a closed-shell element standing in for the centre, for the outer waters of [Hf(OH)₄(H₂O)₂], and for the outer waters of [Hf(C₆H₁₂NO₃)(OH)(H₂O)₂]. DFT relaxed both results with the real element, and the second was taken if it was clearly lower or a new form.", "energies": "Final energies are single points by PySCF, in the def2-TZVPD basis with density fitting, in SMD's continuum of water at 25 °C, with SMD18's radii for Br and I and at least 2 Å for each metal. Elements past Kr have def2's scalar-relativistic core potentials, and there is no other relativity, no spin–orbit coupling and no counterpoise correction. The second continuum is C-PCM, with 1.2 times the van der Waals radii (1.32 Å for H, and at least 2.4 Å for metals) and no surface tensions. The values in a vacuum are on the same structures. There most ions with two or more negative charges don't bind their last electrons, which only the basis holds in.", "water": "With outer waters, a water molecule's chemical potential is the step from (H₂O)₁₂ to (H₂O)₁₃, by the means of about 16 searches of each. Without them, it's that of one molecule in the continuum, at 55.34 mol/L.", "properties": "Charges, spins and Wiberg's bond orders are of ωB97M-V's orbitals in SMD, in intrinsic atomic orbitals that are built on the free atoms' Hartree–Fock orbitals. The frontier levels are that calculation's too, where the lowest empty one is often a diffuse state, and the dipole is about the centre of mass.", "tests": "Of 464 species that were searched again with twice the starts, 13 came out over 14 kJ/mol lower with outer waters, which is 2.5 powers of ten in a constant, and 13 as much higher. The largest fall was 25 kJ/mol. Of 925 searches of outer waters on ions that had several, 1 ended over 25 kJ/mol above their middle one, or the lower of two. Such a stray is left out, but wouldn't be noticed in a complex with a ligand, which nearly always has only one. In 189 reactions with no outer waters, ωB97M-V/def2-QZVPPD was 2.9 kJ/mol from the main method on average (4.2% of their free energies' mean size). In 189 reactions with no outer waters, ωB97M-V by Psi4 was 0.9 kJ/mol from the main method on average (1.3% of their free energies' mean size).", "runs": "The runs below include those on rival forms, whose warnings needn't apply to the forms that are used."}, "results": [{"model": "with 12 outer waters", "equation": "[Hf(OH)₄(H₂O)₂] + C₆H₁₅NO₃ ⇌ [Hf(C₆H₁₂NO₃)(OH)(H₂O)₂] + 3 H₂O", "known_error": "We found too few measured constants of this sort to check it. As a rough guide, this is the check of our binding constants. Against 553 binding constants that were measured, or follow from measured constants, ωB97M-V's values with 12 outer waters were 2.5 powers of ten off on average (50% of their mean size), with a mean error of +1.8.", "scatter": "Independent searches of one solute's outer waters scatter by about 6 kJ/mol, which here is a standard deviation of about 1.3 in the value.", "log₁₀ K of exchange": {"ωB97M-V": 8.5, "PBE0-D3(BJ)": 7.8, "r²SCAN-D4": 7.7}, "agreement": "The 3 methods agree in sign, and span 0.8, or 9% of ωB97M-V's value. They share the structures and the model of the water, whose errors aren't in that spread."}, {"model": "with no outer waters", "equation": "[Hf(OH)₄(H₂O)₂] + C₆H₁₅NO₃ ⇌ [Hf(C₆H₁₂NO₃)(OH)(H₂O)₂] + 3 H₂O", "known_error": "We found too few measured constants of this sort to check it. As a rough guide, this is the check of our binding constants. Against 553 binding constants that were measured, or follow from measured constants, ωB97M-V's values with no outer waters were 9.3 powers of ten off on average (185% of their mean size), with a mean error of +9.3.", "log₁₀ K of exchange": {"ωB97M-V": 9.2, "PBE0-D3(BJ)": 8.8, "r²SCAN-D4": 8.3, "LC-ωPBE-D3(BJ)": 10.0}, "agreement": "The 4 methods agree in sign, and span 1.7, or 18% of ωB97M-V's value. They share the structures and the model of the water, whose errors aren't in that spread.", "in_another_continuum": {"ωB97M-V in C-PCM": 9.8}}], "free_energy's_parts_kJ_per_mol": {"ωB97M-V energy in a vacuum": -76.5, "ωB97M-V SMD solvation": 51.0, "B3LYP-D4 nuclear motion, with spin and symmetry": -26.8, "total with no outer waters": -52.3, "ωB97M-V change to the model with outer waters": 3.9, "total with 12 outer waters": -48.5}, "species": [{"species": "[Hf(OH)₄(H₂O)₂]", "spin": "singlet", "coordination_number": 6, "shape": "distorted octahedral", "opposite_each_other": ["H₂O and OH", "H₂O and OH", "OH and OH"], "bonds_to_the_centre": [{"donor": "OH", "B3LYP-D4_lengths_Å": [2.021, 2.024, 2.038, 2.04], "ωB97M-V_bond_orders": [0.82, 0.81, 0.76, 0.76]}, {"donor": "H₂O", "B3LYP-D4_lengths_Å": [2.356, 2.368], "ωB97M-V_bond_orders": [0.29, 0.28]}], "ωB97M-V_charges_e": {"Hf": 1.69, "H₂O, on average": 0.17, "OH, on average": -0.51}, "most_positive_proton": {"on": "O", "ωB97M-V_charge_e": 0.435, "B3LYP-D4_bond_length_Å": 0.971}, "ωB97M-V_levels_eV": {"highest filled": -10.552, "lowest empty": 0.599}, "ωB97M-V_dipole_D": 15.72, "ωB97M-V_SMD_solvation_energy_kJ_per_mol": -217.2, "B3LYP-D4_zero_point_energy_kJ_per_mol": 253.5, "symmetry_number": 2, "searched": {"relaxations by the learned potential": 264, "constitutions ranked by DFT": 9, "forms that DFT began to relax": 6}, "other_forms": [{"form": "[Hf(OH)₄(H₂O)]", "spin": "singlet", "shape": "trigonal bipyramidal", "donors": {"OH": 4, "H₂O": 1}, "free_energy_above_it_with_no_outer_waters_kJ_per_mol": {"ωB97M-V": 10.7, "PBE0-D3(BJ)": 4.7, "r²SCAN-D4": 11.2, "LC-ωPBE-D3(BJ)": 7.1}}], "its_clusters_with_outer_waters": [{"hydrogen_bonds_given_to_the_outer_waters": 7, "hydrogen_bonds_taken_from_them": 5, "ωB97M-V_charge_on_them_e": 0.03, "B3LYP-D4_bonds_to_the_centre_Å": {"OH": [1.998, 2.036, 2.067, 2.097], "H₂O": [2.283, 2.369]}, "ωB97M-V_chemical_potential_less_that_with_no_outer_waters_kJ_per_mol": -18.2}, {"hydrogen_bonds_given_to_the_outer_waters": 8, "hydrogen_bonds_taken_from_them": 5, "ωB97M-V_charge_on_them_e": 0.0, "B3LYP-D4_bonds_to_the_centre_Å": {"OH": [2.013, 2.021, 2.071, 2.114], "H₂O": [2.293, 2.334]}, "ωB97M-V_chemical_potential_less_that_with_no_outer_waters_kJ_per_mol": -17.4}, {"hydrogen_bonds_given_to_the_outer_waters": 6, "hydrogen_bonds_taken_from_them": 4, "ωB97M-V_charge_on_them_e": 0.13, "B3LYP-D4_bonds_to_the_centre_Å": {"OH": [2.0, 2.057, 2.061, 2.087], "H₂O": [2.28, 2.326]}, "ωB97M-V_chemical_potential_less_that_with_no_outer_waters_kJ_per_mol": -18.5}]}, {"species": "C₆H₁₅NO₃", "spin": "singlet", "the_ligands'_movable_protons_are_on": {"alcohol O": 3}, "most_positive_proton": {"on": "O", "ωB97M-V_charge_e": 0.411, "B3LYP-D4_bond_length_Å": 0.968}, "ωB97M-V_most_negative_donor's_charge_e": -0.67, "ωB97M-V_levels_eV": {"highest filled": -8.46, "lowest empty": 1.077}, "ωB97M-V_dipole_D": 6.07, "ωB97M-V_SMD_solvation_energy_kJ_per_mol": -57.6, "B3LYP-D4_zero_point_energy_kJ_per_mol": 579.6, "symmetry_number": 1, "searched": {"relaxations by the learned potential": 220, "constitutions ranked by DFT": 2, "forms that DFT began to relax": 4}, "its_clusters_with_outer_waters": [{"hydrogen_bonds_given_to_the_outer_waters": 1, "hydrogen_bonds_taken_from_them": 5, "ωB97M-V_charge_on_them_e": -0.24, "ωB97M-V_chemical_potential_less_that_with_no_outer_waters_kJ_per_mol": 10.8}, {"hydrogen_bonds_given_to_the_outer_waters": 1, "hydrogen_bonds_taken_from_them": 5, "ωB97M-V_charge_on_them_e": -0.21, "ωB97M-V_chemical_potential_less_that_with_no_outer_waters_kJ_per_mol": 9.1}, {"hydrogen_bonds_given_to_the_outer_waters": 1, "hydrogen_bonds_taken_from_them": 5, "ωB97M-V_charge_on_them_e": -0.22, "ωB97M-V_chemical_potential_less_that_with_no_outer_waters_kJ_per_mol": 4.8}]}, {"species": "[Hf(C₆H₁₂NO₃)(OH)(H₂O)₂]", "spin": "singlet", "coordination_number": 7, "shape": "capped octahedral", "opposite_each_other": ["H₂O and alcohol O of C₆H₁₂NO₃", "H₂O and alcohol O of C₆H₁₂NO₃"], "bonds_to_the_centre": [{"donor": "alcohol O of C₆H₁₂NO₃", "B3LYP-D4_lengths_Å": [2.039, 2.04, 2.077], "ωB97M-V_bond_orders": [0.75, 0.75, 0.67]}, {"donor": "amine N of C₆H₁₂NO₃", "B3LYP-D4_lengths_Å": [2.509], "ωB97M-V_bond_orders": [0.28]}, {"donor": "OH", "B3LYP-D4_lengths_Å": [2.101], "ωB97M-V_bond_orders": [0.67]}, {"donor": "H₂O", "B3LYP-D4_lengths_Å": [2.384, 2.403], "ωB97M-V_bond_orders": [0.27, 0.26]}], "ωB97M-V_charges_e": {"Hf": 1.63, "C₆H₁₂NO₃": -1.38, "H₂O, on average": 0.16, "OH": -0.56}, "most_positive_proton": {"on": "O", "ωB97M-V_charge_e": 0.43, "B3LYP-D4_bond_length_Å": 0.971}, "ωB97M-V_levels_eV": {"highest filled": -9.443, "lowest empty": 0.699}, "ωB97M-V_dipole_D": 6.41, "ωB97M-V_SMD_solvation_energy_kJ_per_mol": -131.4, "B3LYP-D4_zero_point_energy_kJ_per_mol": 652.0, "symmetry_number": 1, "searched": {"relaxations by the learned potential": 264, "constitutions ranked by DFT": 32, "forms that DFT began to relax": 9}, "other_forms": [{"form": "[Hf(C₆H₁₃NO₃)(OH)₂]", "spin": "singlet", "shape": "octahedral", "donors": {"amine N of C₆H₁₃NO₃": 1, "alcohol O of C₆H₁₃NO₃": 2, "alcohol OH of C₆H₁₃NO₃": 1, "OH": 2}, "the_ligands'_movable_protons_are_on": {"alcohol O, bound to the centre": 1}, "free_energy_above_it_with_no_outer_waters_kJ_per_mol": {"ωB97M-V": 1.8, "PBE0-D3(BJ)": -5.0, "r²SCAN-D4": 2.0, "LC-ωPBE-D3(BJ)": -5.4}}, {"form": "[Hf(C₆H₁₂NO₃)(OH)(H₂O)]", "spin": "singlet", "shape": "octahedral", "donors": {"amine N of C₆H₁₂NO₃": 1, "alcohol O of C₆H₁₂NO₃": 3, "H₂O": 1, "OH": 1}, "free_energy_above_it_with_no_outer_waters_kJ_per_mol": {"ωB97M-V": 1.9, "PBE0-D3(BJ)": -6.2, "r²SCAN-D4": 0.5, "LC-ωPBE-D3(BJ)": -4.6}}], "B3LYP-D4_harmonic_wavenumbers_cm⁻¹": "42 62 81 86 98 125 135 139 148 163 175 176 182 209 216 240 256 284 286 309 316 343 390 397 407 431 448 450 480 501 511 560 570 608 610 756 886 886 922 935 936 1038 1056 1058 1096 1102 1104 1122 1179 1180 1249 1262 1264 1284 1285 1295 1370 1370 1380 1394 1406 1407 1456 1456 1461 1478 1479 1483 1551 1552 2978 2989 2990 3017 3019 3021 3024 3031 3033 3108 3110 3113 3753 3755 3822 3834 3836", "B3LYP-D4_atoms_Å": "Hf 0.000 0.000 0.000; N -0.323 0.669 -2.396; C -1.779 0.825 -2.582; C -2.382 1.463 -1.333; O -1.847 0.844 -0.188; C 0.235 -0.422 -3.224; C -0.046 -1.761 -2.551; O 0.286 -1.680 -1.186; C 0.413 1.937 -2.573; C 1.700 1.887 -1.753; O 1.411 1.398 -0.464; H -2.212 -0.177 -2.712; H -2.007 1.411 -3.491; H -3.482 1.350 -1.365; H -2.175 2.549 -1.312; H 1.323 -0.280 -3.283; H -0.166 -0.385 -4.254; H 0.546 -2.548 -3.056; H -1.110 -2.040 -2.677; H 0.615 2.137 -3.641; H -0.216 2.754 -2.192; H 2.450 1.242 -2.249; H 2.136 2.901 -1.700; O -1.245 -1.731 1.108; O 0.063 0.610 2.010; O 1.795 -1.209 1.001; H 1.847 -2.145 0.750; H -0.964 -2.634 0.889; H -0.359 1.462 2.185; H -1.244 -1.678 2.077; H 1.818 -1.184 1.971", "its_clusters_with_outer_waters": [{"hydrogen_bonds_given_to_the_outer_waters": 4, "hydrogen_bonds_taken_from_them": 8, "ωB97M-V_charge_on_them_e": -0.36, "B3LYP-D4_bonds_to_the_centre_Å": {"alcohol O of C₆H₁₂NO₃": [2.05, 2.07, 2.114], "amine N of C₆H₁₂NO₃": [2.486], "OH": [2.145], "H₂O": [2.29, 2.335]}, "ωB97M-V_chemical_potential_less_that_with_no_outer_waters_kJ_per_mol": -33.0}], "the_first_cluster's_B3LYP-D4_atoms_Å": "Hf 0.000 0.000 0.000; N -0.103 0.845 -2.336; C -1.374 1.592 -2.463; C -1.618 2.388 -1.190; O -1.310 1.575 -0.079; C -0.064 -0.312 -3.261; C -0.779 -1.486 -2.616; O -0.270 -1.646 -1.299; C 1.081 1.719 -2.495; C 2.278 1.069 -1.818; O 1.902 0.630 -0.522; H -2.181 0.857 -2.585; H -1.364 2.239 -3.358; H -2.674 2.709 -1.155; H -1.001 3.304 -1.169; H 0.985 -0.588 -3.428; H -0.503 -0.047 -4.239; H -0.604 -2.401 -3.206; H -1.869 -1.320 -2.583; H 1.281 1.924 -3.562; H 0.870 2.677 -2.001; H 2.649 0.212 -2.407; H 3.103 1.798 -1.750; O -1.852 -1.033 0.979; O 0.377 0.720 1.985; O 0.974 -1.738 1.130; H 1.017 -2.702 0.920; H -1.813 -2.016 0.908; H 0.454 1.685 2.020; H -1.972 -0.795 1.933; H 1.427 -1.583 1.988; O 2.128 -0.644 3.363; H 1.472 0.005 2.964; H 1.824 -0.825 4.265; O 3.234 2.348 1.190; H 3.786 1.710 1.690; H 2.692 1.763 0.612; O 2.084 -2.974 -1.754; H 2.798 -2.437 -1.363; H 1.266 -2.438 -1.588; O -4.021 -0.758 -0.823; H -4.171 -1.723 -0.941; H -3.244 -0.727 -0.228; O 1.194 -4.369 0.429; H 1.628 -4.070 -0.409; H 1.867 -4.871 0.913; O 4.609 0.164 2.421; H 3.790 -0.132 2.882; H 4.562 -0.312 1.567; O -5.389 1.081 0.802; H -5.032 0.386 0.208; H -4.583 1.462 1.223; O -1.743 0.059 3.434; H -0.865 0.332 3.036; H -1.544 -0.424 4.250; O 3.819 -1.247 0.002; H 3.422 -1.884 0.616; H 3.104 -0.571 -0.128; O -1.541 -3.563 -0.022; H -0.851 -4.164 0.311; H -1.029 -2.912 -0.588; O -3.037 2.106 1.918; H -2.766 1.491 2.625; H -2.377 1.926 1.194; O -4.079 -3.558 -1.087; H -4.700 -4.011 -0.497; H -3.191 -3.696 -0.680"}], "run_times": ["a search by a learned potential (OrbMol-v2, with a cheap continuum), with single points by B3LYP-D4 in C-PCM water in PySCF, 2 runs (3 to 18 atoms): 18 to 164 s each on 8 vCPUs (AMD EPYC).", "relaxation of the likeliest forms by B3LYP-D4 in C-PCM water, in PySCF, 2 runs (18 to 25 atoms): 254 to 314 s each on 8 vCPUs (AMD EPYC).", "a search by a learned potential (OrbMol-v2, with a cheap continuum), with single points and forces by B3LYP-D4 in C-PCM water in PySCF (21 atoms): 214 s on 8 vCPUs (AMD EPYC).", "relaxation of the likeliest forms by B3LYP-D4 in C-PCM water, in PySCF (3 atoms): 17 s on 4 vCPUs (AMD EPYC).", "vibrations by B3LYP-D4 in C-PCM water, in PySCF, 2 runs (3 to 12 atoms): 5 to 464 s each on 4 vCPUs (AMD EPYC).", "def2-TZVPD single points in PySCF, in four functionals in SMD water, and in ωB97M-V also in C-PCM and a vacuum, 8 runs (3 to 25 atoms): 11 to 712 s each on 4 vCPUs (AMD EPYC, Intel Xeon).", "vibrations by B3LYP-D4 in C-PCM water, in PySCF, 5 runs (15 to 31 atoms): 211 to 2,076 s each on 16 vCPUs (AMD EPYC).", "a search for forms with more bound waters by a learned potential (OrbMol-v2, with a cheap continuum), with single points by B3LYP-D4 in C-PCM water in PySCF, 2 runs (21 to 34 atoms): 96 to 108 s each on 8 vCPUs (AMD EPYC).", "a search of outer waters by a learned potential (OrbMol-v2, with a cheap continuum), 7 runs (51 to 67 atoms): 575 to 1,669 s each on 32 vCPUs (AMD EPYC, Intel Xeon).", "relaxation with outer waters by B3LYP-D4 in C-PCM water, in PySCF, 9 runs (51 to 61 atoms): 635 to 1,146 s each on 16 vCPUs (AMD EPYC, Intel Xeon).", "a search of outer waters by a learned potential (OrbMol-v2, with a cheap continuum), with a closed-shell stand-in for the centre, 4 runs (51 to 67 atoms): 645 to 2,034 s each on 32 vCPUs (AMD EPYC, Intel Xeon).", "vibrations with outer waters by B3LYP-D4 in C-PCM water, in PySCF, 19 runs (51 to 67 atoms): 1,506 to 3,807 s each on 32 vCPUs (AMD EPYC, Intel Xeon).", "def2-TZVPD single points in PySCF, in three functionals in SMD water, 3 runs (51 atoms): 943 to 1,152 s each on 16 vCPUs (AMD EPYC, Intel Xeon).", "a search by a learned potential (OrbMol-v2, with a cheap continuum), with single points by B3LYP-D4 in C-PCM water in PySCF (25 atoms): 174 s on 16 vCPUs (AMD EPYC).", "def2-TZVPD single points in PySCF, in three functionals in SMD water, 4 runs (61 to 67 atoms): 753 to 1,137 s each on 32 vCPUs (AMD EPYC, Intel Xeon).", "a search by a learned potential (OrbMol-v2, with a cheap continuum), with single points and forces by B3LYP-D4 in C-PCM water in PySCF (43 atoms): 1,165 s on 16 vCPUs (AMD EPYC).", "relaxation of the likeliest forms by B3LYP-D4 in C-PCM water, in PySCF (37 atoms): 994 s on 16 vCPUs (AMD EPYC).", "def2-TZVPD single points in PySCF, in four functionals in SMD water, and in ωB97M-V also in C-PCM and a vacuum, 4 runs (28 to 31 atoms): 683 to 1,094 s each on 8 vCPUs (AMD EPYC, Intel Xeon).", "relaxation with outer waters by B3LYP-D4 in C-PCM water, in PySCF, 2 runs (67 atoms): 861 to 942 s each on 32 vCPUs (AMD EPYC)."]}